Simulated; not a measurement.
{"formula": "C15H10BrFO3S", "space_group": "P-1", "property": "electric field gradients and quadrupole couplings", "method": {"name": "r²SCAN+rVV10", "program": "dft", "known_error": "In our tests on 74 crystals, 83 quadrupole couplings of various elements lay typically 10% from the measured ones, and within 25% four times in five, though small ones can be far off."}, "notes": ["The gradients are for atoms at rest. Vzz is the tensor's principal value of largest size. A coupling is the size of eQVzz/h, for the isotope's tabulated quadrupole moment Q (Stone, IAEA, INDC(NDS)-0833, 2021). A site's number counts its element's sites in the structure's order.", "Our tests had no ²H. Where water or a CH₃, NH₃ or NH₄ group turns, a measured coupling is an average, and can be far smaller.", "The remaining notes are on the crystal's structure and ground state.", "In a crystal of molecules, the gap in r²SCAN+rVV10 was typically 35 to 45% narrower than by G₀W₀ in our tests."], "caution": "Some of these results are doubtful; see the notes after them.", "values": {"sites": {"C1": {"Vzz_1e21_V_per_m2": -4.55, "asymmetry": 0.66}, "C2": {"Vzz_1e21_V_per_m2": 2.34, "asymmetry": 0.14}, "C3": {"Vzz_1e21_V_per_m2": 2.49, "asymmetry": 0.2}, "C4": {"Vzz_1e21_V_per_m2": 2.12, "asymmetry": 0.23}, "C5": {"Vzz_1e21_V_per_m2": 2.44, "asymmetry": 0.17}, "C6": {"Vzz_1e21_V_per_m2": -3.43, "asymmetry": 0.75}, "C7": {"Vzz_1e21_V_per_m2": -3.2, "asymmetry": 0.86}, "C8": {"Vzz_1e21_V_per_m2": 3.06, "asymmetry": 0.2}, "C9": {"Vzz_1e21_V_per_m2": 1.87, "asymmetry": 0.71}, "C10": {"Vzz_1e21_V_per_m2": -3.78, "asymmetry": 0.2}, "C11": {"Vzz_1e21_V_per_m2": 3.14, "asymmetry": 0.18}, "C12": {"Vzz_1e21_V_per_m2": 1.3, "asymmetry": 0.3}, "C13": {"Vzz_1e21_V_per_m2": 2.17, "asymmetry": 0.43}, "C14": {"Vzz_1e21_V_per_m2": -1.94, "asymmetry": 0.13}, "C15": {"Vzz_1e21_V_per_m2": 1.22, "asymmetry": 0.1}, "H1": {"Vzz_1e21_V_per_m2": 2.93, "asymmetry": 0.06, "isotope": "2H", "quadrupole_coupling_size_MHz": 0.202, "highest_NQR_line_MHz": 0.155}, "H2": {"Vzz_1e21_V_per_m2": 2.87, "asymmetry": 0.07, "isotope": "2H", "quadrupole_coupling_size_MHz": 0.198, "highest_NQR_line_MHz": 0.152}, "H3": {"Vzz_1e21_V_per_m2": 2.92, "asymmetry": 0.07, "isotope": "2H", "quadrupole_coupling_size_MHz": 0.202, "highest_NQR_line_MHz": 0.155}, "H4": {"Vzz_1e21_V_per_m2": 2.91, "asymmetry": 0.06, "isotope": "2H", "quadrupole_coupling_size_MHz": 0.201, "highest_NQR_line_MHz": 0.154}, "H5": {"Vzz_1e21_V_per_m2": 2.73, "asymmetry": 0.04, "isotope": "2H", "quadrupole_coupling_size_MHz": 0.189, "highest_NQR_line_MHz": 0.143}, "H6": {"Vzz_1e21_V_per_m2": 2.76, "asymmetry": 0.06, "isotope": "2H", "quadrupole_coupling_size_MHz": 0.191, "highest_NQR_line_MHz": 0.146}, "H7": {"Vzz_1e21_V_per_m2": 2.74, "asymmetry": 0.03, "isotope": "2H", "quadrupole_coupling_size_MHz": 0.189, "highest_NQR_line_MHz": 0.144}, "H8": {"Vzz_1e21_V_per_m2": 2.96, "asymmetry": 0.04, "isotope": "2H", "quadrupole_coupling_size_MHz": 0.205, "highest_NQR_line_MHz": 0.156}, "H9": {"Vzz_1e21_V_per_m2": 2.87, "asymmetry": 0.07, "isotope": "2H", "quadrupole_coupling_size_MHz": 0.198, "highest_NQR_line_MHz": 0.152}, "H10": {"Vzz_1e21_V_per_m2": 2.84, "asymmetry": 0.04, "isotope": "2H", "quadrupole_coupling_size_MHz": 0.196, "highest_NQR_line_MHz": 0.149}, "O1": {"Vzz_1e21_V_per_m2": 14.2, "asymmetry": 0.27, "isotope": "17O", "quadrupole_coupling_size_MHz": 8.77, "highest_NQR_line_MHz": 2.59}, "O2": {"Vzz_1e21_V_per_m2": 12.0, "asymmetry": 0.23, "isotope": "17O", "quadrupole_coupling_size_MHz": 7.4, "highest_NQR_line_MHz": 2.2}, "O3": {"Vzz_1e21_V_per_m2": 12.0, "asymmetry": 0.24, "isotope": "17O", "quadrupole_coupling_size_MHz": 7.42, "highest_NQR_line_MHz": 2.2}, "S": {"Vzz_1e21_V_per_m2": 1.4, "asymmetry": 0.4, "isotope": "33S", "quadrupole_coupling_size_MHz": 2.35, "highest_NQR_line_MHz": 1.21}, "Br": {"Vzz_1e21_V_per_m2": 74.5, "asymmetry": 0.08, "Vzz_axis": "towards a neighbouring C", "isotope": "79Br", "quadrupole_coupling_size_MHz": 556, "highest_NQR_line_MHz": 278}, "F": {"Vzz_1e21_V_per_m2": 27.3, "asymmetry": 0.22}}}, "structure": {"cell": {"a": 7.402, "b": 8.865, "c": 11.389, "alpha": 70.3, "beta": 78.04, "gamma": 68.85}, "sites": [["C", "2i", 0.0911, 0.3364, 0.394], ["C", "2i", 0.1178, 0.1794, 0.9345], ["C", "2i", 0.1177, 0.3842, 0.2641], ["C", "2i", 0.1245, 0.1313, 0.8291], ["C", "2i", 0.1966, 0.3644, 0.4672], ["C", "2i", 0.2193, 0.0577, 0.0311], ["C", "2i", 0.2326, 0.9673, 0.8248], ["C", "2i", 0.2574, 0.4633, 0.2051], ["C", "2i", 0.3275, 0.8927, 0.0282], ["C", "2i", 0.3319, 0.9278, 0.2157], ["C", "2i", 0.3314, 0.4477, 0.4075], ["C", "2i", 0.3444, 0.923, 0.3443], ["C", "2i", 0.3364, 0.8452, 0.9216], ["C", "2i", 0.3621, 0.4956, 0.2774], ["C", "2i", 0.4003, 0.811, 0.1497], ["H", "2i", 0.0363, 0.3055, 0.9409], ["H", "2i", 0.0313, 0.3585, 0.2119], ["H", "2i", 0.0439, 0.2208, 0.7515], ["H", "2i", 0.1729, 0.3242, 0.5683], ["H", "2i", 0.1976, 0.9551, 0.3924], ["H", "2i", 0.2853, 0.4981, 0.1038], ["H", "2i", 0.4096, 1.0163, 0.3431], ["H", "2i", 0.4125, 0.474, 0.4626], ["H", "2i", 0.4157, 0.7186, 0.9157], ["H", "2i", 0.4313, 0.7987, 0.3955], ["O", "2i", 0.2241, 0.0783, 0.1439], ["O", "2i", 0.3507, 0.4185, 0.6986], ["O", "2i", 0.365, 0.4563, 0.9038], ["S", "2i", 0.463, 0.4002, 0.7951], ["Br", "2i", 0.2328, 0.9064, 0.6796], ["F", "2i", 0.0433, 0.7404, 0.5478]], "relaxed_in": "r²SCAN+rVV10", "starting_structure": "a measured one from the Crystallography Open Database"}, "ground_state": {"method": "r²SCAN+rVV10", "program": "dft", "energy_above_hull_meV_per_atom": 278, "magnetic_order": "none"}, "notes_on_the_results": {"notes": ["By Löwdin's projections, Br's p orbital along the axis of Vzz holds 1.20 electrons, and the two across it 1.95 each on average. These counts move charge from anions to cations, so they compare only between sites with like neighbours, and to about 0.03 electron. In our tests such counts followed large changes of a gradient, but not always those of about 10%.", "Where the asymmetry is near 1, Vzz's sign and axis say little.", "The remaining notes are on the crystal's structure and ground state.", "Its volume ends 5% smaller than in the measured structure from which it began. The calculation leaves out thermal and zero-point expansion."]}, "run_times": {"this_property": ["r²SCAN+rVV10 single point with electric field gradients (62 atoms, 60 k-points): 18 s on 16 vCPUs (AMD EPYC).", "r²SCAN+rVV10 single point (62 atoms, 60 k-points): 29 s on 16 vCPUs (AMD EPYC).", "Together these used 13 vCPU-minutes."]}}